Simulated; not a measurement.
{"material": "amorphous La₀.₈Sc₀.₂O₁.₅ on GaN", "family": "amorphous insulators on GaN and silicon carbide", "design": {"channel": "GaN", "host": "La", "guest": "Sc", "share": 0.2, "nitrogen": 0}, "what": "one cell of amorphous La₀.₈Sc₀.₂O₁.₅", "formula": "La32Sc8O60", "method": "Quenched from the melt with the learned potential PET-MAD, which also gave the vibrations, and relaxed with its cell in r²SCAN (our DFT code). The gap with vibrations is from one snapshot, so its difference from the gap at rest is noisy. A gap is at Γ. It passes over one filled level for every 20 anions, and up to as many empty ones that are spread over fewer than ten atoms. The optical permittivity is from r²SCAN in VASP.", "check_against_measurements": {"summary": "Barriers for holes were compared with 18 photoemission values from three groups, mostly of simple oxides on GaN. A change of insulator within one group's values was 0.63 eV off, against 1.03 eV for predicting no change, but among the metal oxides alone it was hardly better than predicting no change. Barriers for electrons failed the same check (1.6 eV off, no better than no change), and oxynitrides, the interface's own dipole and the other properties are unchecked.", "properties": {"barrier for holes": {"bar": "missed, with an error in a change of 0.63 eV, where 0.5 was allowed and predicting no change gives 1.03", "least_change_taken_as_resolved": "0.65 eV"}}, "failed": {"barrier for electrons": "an error in a change of 1.63 eV, against a bar of 0.50 and 1.60 for predicting no change"}}, "known_limit": "Against 12 measured cases on GaN and SiC, ten of this method's conduction edges were within about 0.8 eV, as often high as low. MgO's was about 3 eV too low, and that of an oxide of Al and Ti 1.5 eV too high. So a change in the barrier for electrons between insulators was no better than predicting none.", "caveats": ["By our own rule, a cell is partly crystallised if its cations' strongest Bragg peak is over half a perfect crystal's. Glassy ones have 0.15 to 0.4 of it, and some lie between.", "The hybrid's gaps of these glasses can miss those of real films by about 2 eV either way. Silica's is 9.9 eV against a measured 8.9 (Afanas'ev and Stesmans, 2000), and MgO's barriers on GaN are 2.3 eV for holes and 0.1 for electrons, against a measured 1.2 and 2.8 (Supardan and colleagues, 2019)."], "quench_ps": 14.1, "partly_crystallised": true, "density_g_cm3": 5.463, "optical_permittivity_zz": 4.078, "gap_ev": {"r2scan": 3.687, "hse06": 4.658, "dielectric_dependent_pbe0": 5.355, "dielectric_dependent_pbe0_with_vibrations": 5.003}, "cations": {"La": {"anions_around": 6.281, "median_bond_angstrom": 2.47}, "Sc": {"anions_around": 4.75, "median_bond_angstrom": 2.042}}, "largest_force_left_ev_angstrom": 0.02, "structure_from_learned_potential": {"lattice_angstrom": [[12.059, 0.0, 0.0], [0.0, 12.059, 0.0], [0.0, 0.0, 12.059]], "sites_fractional": [["O", 0.3533, 0.8246, 0.8803], ["La", 0.0405, 0.4378, 0.753], ["La", 0.3166, 0.7882, 0.0751], ["O", 0.7353, 0.1923, 0.2247], ["La", 0.2787, 0.091, 0.2417], ["O", 0.8195, 0.7471, 0.7066], ["Sc", 0.5581, 0.9437, 0.5786], ["La", 0.773, 0.2583, 0.5813], ["O", 0.016, 0.2695, 0.8525], ["Sc", 0.7404, 0.1728, 0.0574], ["La", 0.5095, 0.4567, 0.4912], ["O", 0.9057, 0.4182, 0.5803], ["O", 0.7434, 0.2371, 0.8975], ["O", 0.3153, 0.5987, 0.7398], ["O", 0.7185, 0.7959, 0.9359], ["La", 0.3171, 0.2873, 0.7232], ["O", 0.1955, 0.6639, 0.964], ["O", 0.118, 0.0627, 0.9385], ["La", 0.2616, 0.9923, 0.5432], ["O", 0.5301, 0.3983, 0.0698], ["O", 0.5943, 0.8804, 0.7199], ["La", 0.7447, 0.0438, 0.3515], ["O", 0.344, 0.5647, 0.463], ["O", 0.0521, 0.9392, 0.5323], ["O", 0.421, 0.8749, 0.512], ["O", 0.2065, 0.3907, 0.8611], ["O", 0.4543, 0.4248, 0.3046], ["O", 0.8648, 0.4608, 0.8449], ["O", 0.8668, 0.9083, 0.2635], ["La", 0.1572, 0.2449, 0.9906], ["La", 0.0903, 0.5984, 0.1164], ["La", 0.4948, 0.5658, 0.1733], ["O", 0.6527, 0.0916, 0.5422], ["O", 0.4642, 0.1165, 0.3545], ["O", 0.4372, 0.0703, 0.6313], ["O", 0.3388, 0.1752, 0.8981], ["La", 0.4687, 0.895, 0.3272], ["O", 0.1582, 0.7632, 0.1828], ["La", 0.5535, 0.2718, 0.2482], ["Sc", 0.8825, 0.3181, 0.9366], ["O", 0.1909, 0.1582, 0.6556], ["O", 0.891, 0.6525, 0.0757], ["O", 0.2969, 0.5293, 0.1277], ["La", 0.3318, 0.5183, 0.9305], ["La", 0.7599, 0.8179, 0.1219], ["O", 0.6234, 0.9242, 0.2047], ["Sc", 0.2495, 0.5547, 0.5918], ["La", 0.8547, 0.6618, 0.874], ["La", 0.0392, 0.9802, 0.3468], ["O", 0.9263, 0.1684, 0.6406], ["La", 0.0698, 0.2322, 0.5153], ["La", 0.6394, 0.4087, 0.8669], ["O", 0.6147, 0.2934, 0.4356], ["La", 0.9799, 0.777, 0.6139], ["O", 0.2086, 0.9286, 0.7251], ["O", 0.7543, 0.0108, 0.0315], ["La", 0.98, 0.0055, 0.0425], ["Sc", 0.5478, 0.0012, 0.0744], ["O", 0.1668, 0.4104, 0.6032], ["O", 0.3972, 0.9654, 0.1368], ["O", 0.9175, 0.1377, 0.3829], ["O", 0.4176, 0.3068, 0.5641], ["La", 0.244, 0.7157, 0.3621], ["La", 0.0476, 0.0666, 0.756], ["O", 0.1837, 0.1217, 0.41], ["O", 0.562, 0.1662, 0.0657], ["La", 0.2451, 0.403, 0.2618], ["O", 0.646, 0.8825, 0.4386], ["La", 0.0057, 0.5168, 0.4351], ["La", 0.544, 0.7439, 0.8501], ["Sc", 0.8065, 0.5315, 0.155], ["La", 0.2, 0.7476, 0.7915], ["La", 0.7303, 0.7189, 0.3925], ["La", 0.7349, 0.9618, 0.8362], ["O", 0.9153, 0.1876, 0.054], ["O", 0.2553, 0.9182, 0.3487], ["O", 0.0949, 0.0819, 0.1831], ["O", 0.6887, 0.6429, 0.2091], ["La", 0.3782, 0.0032, 0.8177], ["O", 0.8035, 0.3876, 0.0754], ["O", 0.6465, 0.5968, 0.498], ["La", 0.9399, 0.287, 0.2301], ["O", 0.1391, 0.5651, 0.3029], ["O", 0.8889, 0.4826, 0.2821], ["O", 0.8837, 0.6676, 0.4888], ["O", 0.4078, 0.7301, 0.248], ["La", 0.7668, 0.5577, 0.6393], ["O", 0.1376, 0.6666, 0.5412], ["O", 0.9247, 0.946, 0.8576], ["O", 0.0742, 0.3467, 0.3617], ["O", 0.4516, 0.3676, 0.8585], ["Sc", 0.4404, 0.2659, 0.0016], ["O", 0.09, 0.3775, 0.1228], ["O", 0.5425, 0.955, 0.9216], ["Sc", 0.5062, 0.1771, 0.5081], ["O", 0.6668, 0.5912, 0.8181], ["O", 0.6667, 0.3918, 0.6705], ["O", 0.0246, 0.6431, 0.7673], ["O", 0.328, 0.2571, 0.1306], ["O", 0.4636, 0.6572, 0.0044]]}, "structure_after_r2scan": {"lattice_angstrom": [[11.756, 0.256, 0.055], [0.256, 12.027, -0.239], [0.055, -0.239, 12.404]], "sites_fractional": [["O", 0.3336, 0.8381, 0.9056], ["La", 0.0205, 0.3974, 0.7422], ["La", 0.3023, 0.7916, 0.086], ["O", 0.7409, 0.1745, 0.2122], ["La", 0.2731, 0.105, 0.2469], ["O", 0.8038, 0.7568, 0.7192], ["Sc", 0.5541, 0.9389, 0.5732], ["La", 0.7828, 0.2588, 0.5513], ["O", 0.0136, 0.2526, 0.8661], ["Sc", 0.7479, 0.1405, 0.0515], ["La", 0.513, 0.4556, 0.4866], ["O", 0.9022, 0.4266, 0.5595], ["O", 0.7388, 0.2443, 0.9234], ["O", 0.2976, 0.6255, 0.769], ["O", 0.7186, 0.7716, 0.9366], ["La", 0.3281, 0.2817, 0.7218], ["O", 0.1649, 0.6864, 0.9803], ["O", 0.1384, 0.0468, 0.9318], ["La", 0.2565, 0.9904, 0.543], ["O", 0.5423, 0.3875, 0.0847], ["O", 0.5679, 0.8857, 0.72], ["La", 0.7387, 0.0415, 0.3511], ["O", 0.3552, 0.5742, 0.5239], ["O", 0.0498, 0.9375, 0.5294], ["O", 0.4182, 0.8643, 0.5026], ["O", 0.1992, 0.382, 0.848], ["O", 0.4465, 0.4354, 0.3037], ["O", 0.8564, 0.4433, 0.8592], ["O", 0.8547, 0.889, 0.2865], ["La", 0.1717, 0.2354, 0.9807], ["La", 0.0743, 0.6473, 0.1486], ["La", 0.4963, 0.5643, 0.1651], ["O", 0.6552, 0.0871, 0.5375], ["O", 0.4598, 0.1107, 0.3496], ["O", 0.4339, 0.0699, 0.6173], ["O", 0.362, 0.1718, 0.89], ["La", 0.4689, 0.8962, 0.3209], ["O", 0.0926, 0.8353, 0.1571], ["La", 0.5546, 0.2689, 0.2388], ["Sc", 0.8836, 0.3132, 0.9635], ["O", 0.1887, 0.165, 0.6562], ["O", 0.8915, 0.6504, 0.0622], ["O", 0.2793, 0.5411, 0.1186], ["La", 0.3017, 0.5256, 0.9284], ["La", 0.7617, 0.8195, 0.1139], ["O", 0.6181, 0.9355, 0.1906], ["Sc", 0.2312, 0.5659, 0.6299], ["La", 0.8595, 0.6392, 0.8694], ["La", 0.0456, 0.9568, 0.3416], ["O", 0.9421, 0.2108, 0.6496], ["La", 0.0776, 0.2455, 0.5071], ["La", 0.6444, 0.3995, 0.8321], ["O", 0.6166, 0.2806, 0.4208], ["La", 0.9788, 0.7888, 0.6277], ["O", 0.2197, 0.9299, 0.7194], ["O", 0.7975, 0.9806, 0.0126], ["La", 0.0095, 0.9865, 0.0432], ["Sc", 0.5228, 0.9976, 0.0727], ["O", 0.1636, 0.4169, 0.6057], ["O", 0.3766, 0.9652, 0.1443], ["O", 0.9038, 0.1537, 0.3983], ["O", 0.427, 0.3079, 0.5672], ["La", 0.2829, 0.7096, 0.4112], ["La", 0.0478, 0.0767, 0.7554], ["O", 0.185, 0.1184, 0.4107], ["O", 0.566, 0.1526, 0.0602], ["La", 0.2393, 0.4119, 0.2408], ["O", 0.6415, 0.8814, 0.4291], ["La", 0.0178, 0.5349, 0.4391], ["La", 0.5294, 0.7336, 0.8578], ["Sc", 0.818, 0.5433, 0.1578], ["La", 0.1702, 0.7784, 0.8215], ["La", 0.7507, 0.7189, 0.3773], ["La", 0.7462, 0.9154, 0.8249], ["O", 0.9199, 0.1701, 0.0523], ["O", 0.2463, 0.9044, 0.35], ["O", 0.0814, 0.0865, 0.1965], ["O", 0.6829, 0.6458, 0.1985], ["La", 0.3873, 0.9934, 0.8114], ["O", 0.8419, 0.3871, 0.1123], ["O", 0.6529, 0.5943, 0.4778], ["La", 0.9508, 0.2574, 0.2267], ["O", 0.1597, 0.5953, 0.3151], ["O", 0.9093, 0.5826, 0.2817], ["O", 0.8824, 0.6785, 0.5053], ["O", 0.4056, 0.7276, 0.2502], ["La", 0.7607, 0.5712, 0.6238], ["O", 0.1378, 0.6754, 0.5465], ["O", 0.9616, 0.9086, 0.8088], ["O", 0.0789, 0.3584, 0.3547], ["O", 0.4507, 0.3779, 0.868], ["Sc", 0.4566, 0.2695, 0.9989], ["O", 0.101, 0.3452, 0.1221], ["O", 0.5456, 0.9312, 0.931], ["Sc", 0.5071, 0.1739, 0.4996], ["O", 0.6594, 0.5847, 0.8044], ["O", 0.6662, 0.395, 0.6452], ["O", 0.0217, 0.6215, 0.7514], ["O", 0.3426, 0.2532, 0.1274], ["O", 0.4499, 0.6554, 0.0043]]}, "run_times": ["r²SCAN and HSE06 on the channel's crystal in our DFT code (4 atoms): 11 s on 16 vCPUs (Intel Xeon).", "melt, quench and vibrations of the glass with PET-MAD, 6 runs (100 atoms): 1,864 to 2,225 s each on 4 vCPUs (AMD EPYC).", "r²SCAN relaxation of the glass in our DFT code, 6 runs (100 atoms): 293 to 573 s each on 16 vCPUs (AMD EPYC, Intel Xeon).", "levels of the glass in our DFT code, once with HSE06 and twice with dielectric-dependent PBE0, 6 runs (100 atoms): 297 to 589 s each on 16 vCPUs (AMD EPYC, Intel Xeon).", "melt and quench of the insulator on the channel with PET-MAD, 10 runs (277 atoms): 613 to 1,543 s each on 16 vCPUs (AMD EPYC, Intel Xeon).", "r²SCAN relaxation of the stack in our DFT code, 10 runs (367 atoms): 450 to 1,700 s each on 16 vCPUs (AMD EPYC, Intel Xeon)."]}